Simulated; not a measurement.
{"formula": "CrHfNbO6", "space_group": "P4_2nm", "property": "band gap", "method": {"name": "HSE06, without phonons or spin–orbit coupling, but for the values that name the coupling", "program": "dft", "known_error": "In our tests on 44 magnetic insulators of 3d metals, HSE06 missed the measured gap, mostly an edge of absorption, by 0.7 eV on average, and was usually too wide."}, "notes": ["Whether the gap is direct is judged in the zone of the magnetic cell, which is twice as large as the crystal's primitive cell and folds its bands.", "Excitations within a partly filled d shell can absorb light far below this gap.", "That is with the moments along c, and is only an estimate, since a magnet's band edges may be other states in the two methods.", "The remaining notes are on the crystal's structure and ground state.", "r²SCAN+U can choose the wrong magnetic order, or give one to a crystal that really has none."], "values": {"band_gap_eV": 3.68, "gap_type": "indirect", "least_direct_gap_eV": 3.83, "band_gap_with_spin_orbit_eV": 3.68, "sizes_of_the_largest_moments_within_atomic_spheres_μB": {"Cr": 2.47}}, "structure": {"cell": {"a": 4.714, "c": 9.263}, "sites": [["Cr", "2a", 0, 0, 0], ["Hf", "2a", 0, 0, 0.3306], ["Nb", "2a", 0, 0, 0.6657], ["O", "4c", 0.1889, 0.1889, 0.8331], ["O", "4c", 0.1985, 0.1985, 0.5079], ["O", "4c", 0.1997, 0.1997, 0.1618]], "relaxed_in": "r²SCAN+U (U = 1 eV on Cr)", "starting_structure": "a calculated one from the Alexandria database"}, "ground_state": {"method": "r²SCAN+U", "program": "dft", "energy_above_hull_meV_per_atom": 31, "band_gap_eV": 2.36, "band_gap_with_spin_orbit_eV": 2.36, "magnetic_order": "antiferromagnetic"}, "notes_on_the_results": {"notes": ["Spin–orbit coupling doesn't change the gap in r²SCAN+U on this structure, and so is taken not to change HSE06's."]}, "run_times": {"this_property": ["HSE06 single point with band energies (36 atoms, 45 k-points, bands at 11 k-points, spin-polarised): 3.9 min on 32 vCPUs (AMD EPYC)."]}}